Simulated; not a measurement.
{"step": "RuOF4* → RuOF3* + F*", "face": "Ru(0001)", "about": "Part of a network of reactions for the thermal atomic layer deposition of Ru on itself. The slab was cut from the crystal at rev-vdW-DF2's lattice (a = 2.711, c = 4.276 Å), and is 6.4 Å thick, with its lowest 50% of atoms held. In rev-vdW-DF2's tests of this slab with Cl, CO and an adatom, a finer k-mesh than the energies' moved an energy of adsorption by up to 0.01 eV (0.5%), a wider cell (where the site was the same) by 0.01 eV (0.6%), and more held layers by 0.07 eV (3.3%), where the percentages are of those energies' mean size.", "method": "Plane-wave PAW DFT in our DFT code. rev-vdW-DF2 made the structures and vibrations, from starts that learned potentials proposed, and r²SCAN+rVV10, optB88-vdW and RPBE are single points on those structures. optB88-vdW is close kin to rev-vdW-DF2, so their agreement shows little, and RPBE has no dispersion, so it binds large fragments too weakly. A star marks what is adsorbed. Each fragment is alone in its cell on a clean face, where a film that grows is crowded and rough. Energies are electronic, with no zero-point energy unless they say so. The slab is Ru64, with its lowest 32 atoms held, in a cell of 1.02 nm² by 22.5 Å, with a dipole correction. Its k-mesh is 2×2 shifted for structures and 3×3 shifted for energies, which are extrapolated from a Gaussian smearing of 0.2 eV. Each energy had a search for lower electronic states. rev-vdW-DF2's also tested for a magnet, and the other methods have spin only where it found one. Wavenumbers are with the slab held still, so by the reduced mass the stretch of a bond to one of its atoms is too low, by up to about half where that atom is much the lighter. Reactants and products are each at their lowest found, and apart, from runs that aren't among those timed here. For a metal complex that any cycle doses, a whole silane, H2, O2, O3 and N2O, that is only among the forms in which it lands from the gas. Free molecules and solids were relaxed in rev-vdW-DF2 too, in cells and meshes of their own, and each method has one cutoff for them and the slab. Atoms count as bonded within 1.22 times the sum of their covalent radii plus 0.1 Å, and hollows of different stacking aren't told apart.", "search": "The learned potential PET-MAD began 18 scans and 40 guesses with the bonds half made, and refined the lowest, which it also tried at 24 other places. Another learned potential climbed from 32 copies of the lowest tops. DFT tried 4 of the lowest paths, and a lower one may exist. Moves between sites and conformers are taken to be faster than the step. One calculator jumped between all these structures, which is the likely cause of any warning on its trajectory's energy.", "known_errors": ["Against 15 barriers of small molecules on Ru, Rh, Ir and NiAl, derived from measurements (three are those of functionals that match molecular beams, one of them RPBE), the mean absolute error was 0.41 eV (46% of the mean size) in rev-vdW-DF2, 0.50 (55%) in r²SCAN+rVV10, 0.35 (39%) in optB88-vdW and 0.16 (18%) in RPBE. On average rev-vdW-DF2 put the 7 from the gas 0.56 eV (77%) too low, the 5 splittings on the surface 0.29 eV (31%) too low and the 3 recombinations 0.28 eV (22%) too high. In rev-vdW-DF2, 29 differences between them of over 0.2 eV (0.87 on average) were 58% off, and 86% had the right sign. So rev-vdW-DF2 missed our pass mark (0.2 eV and 25%, with differences under 50% off and 85% right in sign). RPBE met it. Trends between faces are barely tested. No measured case had a halogen, a precursor or a large ligand, or was on Mo or a silicide.", "In all 26 whole reactions that were checked against tabulated enthalpies (of metal halides, carbonyls and RuO₄), all four methods put the way from the gaseous precursor to the film too far uphill, by a mean 1.6 to 1.9 eV a molecule (47% to 57% of the mean size). Their spread doesn't show this error, and how it's shared among the steps is unknown.", "A random 162 steps were searched again on PET-MAD alone, about three times as hard and from another seed. In rev-vdW-DF2 its top was over 0.1 eV lower (about 14% of a typical barrier) in 24, and that much higher in 11. Only 10 of the lower ones were converged saddles that lead to the products, and those were at most 0.5 eV lower.", "As a test of the program alone, VASP made r²SCAN+rVV10 single points on the same structures for 1099 steps of smaller fragments without spin. Its barriers differed from our DFT code's by a mean 0.004 eV (0.6% of their mean size), and by at most 0.03."], "outcome": "The top is a saddle that was converged on DFT's forces, with a negative curvature along its mode. DFT relaxations from its two sides gave the structures before and after it. Those could stop at 0.05 eV/Å, so either may be a shelf and no true minimum.", "top_above_the_reactants_eV": {"rev-vdW-DF2": 0.25, "r²SCAN+rVV10": 0.31, "optB88-vdW": 0.24, "RPBE": 0.14, "range": "0.17 eV, 72% of their mean size (0.07 eV without RPBE)"}, "top_above_the_free_molecule_eV": {"rev-vdW-DF2": -4.36, "r²SCAN+rVV10": -5.1, "optB88-vdW": -4.45, "RPBE": -2.84, "range": "2.26 eV, 54% of their mean size (0.74 eV without RPBE)", "signs": "agree"}, "reaction_energy_eV": {"rev-vdW-DF2": -0.41, "r²SCAN+rVV10": -0.43, "optB88-vdW": -0.43, "RPBE": -0.56, "range": "0.15 eV, 33% of their mean size (0.02 eV without RPBE)", "signs": "agree"}, "rates": {"about": "By transition-state theory, at kT/h over the highest in free energy of the top and the two sides, with no tunnelling, diffusion or count of equivalent paths. Where two fragments meet, a constant is per site, and is to be multiplied by both coverages. The adsorbate's atoms vibrate harmonically on a rigid slab, with imaginary modes and those under 50 cm⁻¹ raised to that, which understates the entropy of what is loosely bound.", "°C": [200, 300, 400], "forward": {"rev-vdW-DF2_zero_point_change_to_the_top_eV": -0.02, "rev-vdW-DF2_prefactor_over_the_top_at_300_°C_per_s": "1.7e+13", "log10_rate_constant_per_s": {"rev-vdW-DF2": [10.8, 11.2, 11.5], "r²SCAN+rVV10": [10.1, 10.7, 11.1], "optB88-vdW": [10.8, 11.3, 11.6], "RPBE": [11.9, 12.2, 12.4], "range": [1.8, 1.5, 1.3], "range_without_RPBE": [0.7, 0.6, 0.5]}}, "backward": {"rev-vdW-DF2_zero_point_change_to_the_top_eV": 0.0, "rev-vdW-DF2_prefactor_over_the_top_at_300_°C_per_s": "2.6e+12", "log10_rate_constant_per_s": {"rev-vdW-DF2": [5.4, 6.6, 7.5], "r²SCAN+rVV10": [4.5, 5.9, 6.9], "optB88-vdW": [5.3, 6.5, 7.4], "RPBE": [5.0, 6.3, 7.2], "range": [0.9, 0.7, 0.6], "range_without_RPBE": [0.9, 0.7, 0.6]}}, "from_the_gas": {"about": "Of an ideal gas that is trapped at every collision, and then either leaves or takes this step, on 15 sites a nm².", "collisions_per_site_and_s_at_10_Pa": [5800.0, 5300.0, 4900.0], "log10_chance_per_collision": {"rev-vdW-DF2": [0.0, 0.0, 0.0], "r²SCAN+rVV10": [0.0, 0.0, 0.0], "optB88-vdW": [0.0, 0.0, 0.0], "RPBE": [0.0, 0.0, 0.0], "range": [0.0, 0.0, 0.0], "range_without_RPBE": [0.0, 0.0, 0.0]}}}, "in_rev-vdW-DF2": {"apart": {"RuOF4*": "Ru to 3 Ru; F to 1 Ru (×3); O to 2 Ru", "RuOF3*": "Ru to 2 Ru; F to 1 Ru (×2); O to 1 Ru", "F*": "F to 3 Ru"}, "along_the_path": {"before": {"eV_against_the_top_on_the_structures_mesh": -0.21, "parting_Ru1–F3_Å": 2.04, "bonded": "Ru to 3 Ru; F to 1 Ru (×3); O to 2 Ru"}, "top": {"eV_against_the_top_on_the_structures_mesh": 0.0, "parting_Ru1–F3_Å": 2.35, "bonded": "Ru to 3 Ru; F to 1 Ru (×3); O to 1 Ru"}, "after": {"eV_against_the_top_on_the_structures_mesh": -0.49, "parting_Ru1–F3_Å": 4.13, "bonded": "Ru to 2 Ru; F to 1 Ru (×2); F to 3 Ru; O to 1 Ru"}}, "at_the_top": {"bonds_to_the_slab_Å": {"Ru1–Ru(s)": [2.49, 2.63, 3.02], "F2–Ru(s)": [2.11], "F3–Ru(s)": [2.11], "F5–Ru(s)": [2.12], "O6–Ru(s)": [1.93]}, "own_bonds_Å": {"Ru1–F2": 2.02, "Ru1–F3": 2.35, "Ru1–F4": 1.89, "Ru1–F5": 2.05, "Ru1–O6": 1.85}, "bader_charge_e": -1.64, "bader_charges_e": {"Ru1": 1.46, "F2": -0.6, "F3": -0.64, "F4": -0.53, "F5": -0.61, "O6": -0.73}, "work_function_eV": {"clean": 5.3, "with_it": 6.43}, "d_band_centre_of_the_bonded_atoms_when_clean_eV": -1.46, "largest_move_of_a_slab_atom_Å": 0.11, "wavenumbers_cm-1": "92i 40 66 102 111 141 148 173 218 232 320 349 367 392 441 495 596 622", "structure_Å": "Ru1 0.00 0.00 2.12; F2 1.71 -1.07 2.15; F3 -1.41 -1.87 1.87; F4 -0.32 -0.28 3.96; F5 -1.76 1.06 2.09; O6 0.95 1.58 1.93; Ru(s) -0.85 -1.03 0.02; Ru(s) 1.96 -0.99 0.05; Ru(s) 0.61 1.48 0.04; Ru(s) -2.13 1.39 0.03"}}, "run_times": ["a search for a fragment's poses with the learned potential PET-MAD (70 atoms): 624 s on 16 vCPUs (AMD EPYC).", "a search for a step's saddles with the learned potential PET-MAD (70 atoms): 890 s on 16 vCPUs (AMD EPYC).", "rev-vdW-DF2 search for a saddle and its ends in our DFT code, with the learned potential PET-MAD choosing the steps, 2 runs (70 atoms): 565 to 1,028 s each on 16 vCPUs (AMD EPYC).", "rev-vdW-DF2 relaxation of a slab in our DFT code (64 atoms): 29 s on 16 vCPUs (AMD EPYC).", "rev-vdW-DF2 single point on a slab in our DFT code, with a search for lower electronic states, 3 runs (64 to 70 atoms): 16 to 361 s each on 16 vCPUs (AMD EPYC).", "r²SCAN+rVV10 single point on a slab in our DFT code, with a search for lower electronic states, 2 runs (64 to 70 atoms): 130 to 155 s each on 16 vCPUs (AMD EPYC).", "optB88-vdW single point on a slab in our DFT code, with a search for lower electronic states, 2 runs (64 to 70 atoms): 32 to 61 s each on 16 vCPUs (AMD EPYC).", "RPBE single point on a slab in our DFT code, with a search for lower electronic states, 2 runs (64 to 70 atoms): 24 to 51 s each on 16 vCPUs (AMD EPYC).", "searches for saddles and their ends with a learned potential, and not DFT (70 atoms): 18 s on one shared H100.", "rev-vdW-DF2 force constants of an adsorbate by finite differences in our DFT code (70 atoms): 645 s on 16 vCPUs (AMD EPYC)."]}